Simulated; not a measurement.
{"formula": "V2Mn4Al3", "space_group": "P-3m1", "property": "magnetic moments under pressure", "method": {"name": "r²SCAN, from cells of slightly less and more volume with the shape and atoms relaxed, at 0 K", "program": "dft", "known_error": "In our tests of r²SCAN on three strongly magnetic metals, the net moment's fall with pressure was within 12% of the measured one in two of them, but three times too small in YFe₂, and in 29 crystals whose d ln m/d ln V was 1 or more, another meta-GGA found no magnetic order in half, and typically differed by a factor of two in the rest."}, "notes": ["r²SCAN can give V, Cr or Mn moments that are too large, or that the real metal lacks, and may then make it far too soft. In one test, on ten metals in which a third or more of the atoms were of those elements and had at least 1 μB, three bulk moduli were 24 to 43% below the measured ones, and the rest within 18%.", "The remaining notes are on the crystal's structure and ground state.", "r²SCAN can give a metal moments that are too large, or that the real one lacks, and can choose the wrong order.", "r²SCAN's large moments on Mn made several metals' volumes over 5% too large in our tests."], "structure": {"cell": {"a": 4.28, "c": 7.915}, "sites": [["V", "2d", "1/3", "2/3", 0.2193], ["Mn", "2c", 0, 0, 0.3337], ["Mn", "2d", "1/3", "2/3", 0.8914], ["Al", "1a", 0, 0, 0], ["Al", "2d", "1/3", "2/3", 0.5671]], "relaxed_in": "r²SCAN", "starting_structure": "a calculated one from the Alexandria database"}, "values": {"log_moment_slope_with_log_volume": 1.04, "hydrostatic_bulk_modulus_GPa": 103}, "ground_state": {"method": "r²SCAN", "program": "dft", "energy_above_hull_meV_per_atom": 15, "magnetic_order": "antiferromagnetic"}, "notes_on_the_results": {"notes": ["With 2% less and more volume (steps of 0.02 in ln V), and the shape and atoms relaxed, in the same magnetic order, the pressure changes by +2.16 and −1.98 GPa, which is a bulk modulus of 103 GPa. Each 1% of volume changes a by 0.33% and c by 0.35%.", "The integral of the spin density's size, which is 2.10 μB per atom, changes by −2.11% when squeezed and by +2.04% when stretched, so d ln m/d ln V is 1.04."]}, "run_times": {"this_property": ["r²SCAN relaxation in a fixed cell, 5 runs (18 atoms, 450 k-points, spin-polarised): from 25 s (1 step) to 52 s (4 steps) on 16 vCPUs (AMD EPYC), summing to 3.1 min."]}}